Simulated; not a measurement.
{"formula": "Dy2O3", "space_group": "Ia-3", "property": "a dopant's or impurity's charge states, levels and formation energy", "of": {"defect": "Fe on Dy's site", "site": ["Dy", "8a", 0, 0, 0]}, "series": ["Guests on Dy's site in Dy2O3 (Ia-3)", "Fe on Dy's site in different crystals"], "results": {"r²SCAN": {"method": {"name": "r²SCAN supercell at one k-point, searched from several starting structures in PBEsol, corrected for its size, and set against HSE06's band edges, with the energies of the states that are stable or nearly so from a larger supercell of 160 atoms", "program": "VASP 6.6.1 for the supercells and the alignment of the band edges, and our DFT code for the host's permittivities, gap in HSE06 and competing phases, with our own scripts for the search, the relaxations and the size correction", "known_error": "As it's run here, against 45 measured levels of 3d metals on a site (19 in Si or Ge), this method was 0.21 eV off on average, or 17% of the gap (101% at worst), and mostly too high, where guessing mid-gap is 24% off. Any that it didn't find in the gap (8) count as at its edge. That missed our pass mark, since it often mistook the change from one guest to another. As it's run here, 30 levels of 3d metals were 0.19 eV from measured ones on average, or 22% of their mean depth, and mostly too high. Any that it didn't find in the gap (1) count as at its edge. The tests of the method as it's run here weren't blind: the calculation, and our rules for which values count, were refined after results on those cases had been seen, though nothing was fitted to them. With earlier builds and no larger supercell, a blind test passed our mark on 28 levels of Ti to Cu, nearly all in tetrahedral semiconductors, whose depths were 0.18 eV from measured ones on average (21% of the mean depth), though both in gaps of over 3.5 eV were 0.8 eV too high. Formation energies were checked only for 8 interstitial 3d metals in Si, and were 0.43 eV (16%) from measured ones on average, and mostly too low.", "formation_energies": "They are VASP's, all lowered by 0.30 eV, which is our DFT code's difference from it on single points at a charge of 0, each with its own elements. That is because VASP's PAW files here are lighter. For these runs in our DFT code, VASP's structures were stretched evenly by 0.67% in length, to its own lattice for this crystal. At a charge of +2 the shifted energy still lies about 0.17 eV above our DFT code's. The codes' difference can change with the guest's valence and bonds, so at another charge most of that shift may not apply."}, "values": {"host_band_gap_in_HSE06_eV": 5.45, "stable_charges": [2, 1, 0, -1, -2], "transition_levels": [{"charges": "+2/+1", "above_valence_band_eV": 1.15, "below_conduction_band_eV": 4.31}, {"charges": "+1/0", "above_valence_band_eV": 1.44, "below_conduction_band_eV": 4.01}, {"charges": "0/-1", "above_valence_band_eV": 3.61, "below_conduction_band_eV": 1.85}, {"charges": "-1/-2", "above_valence_band_eV": 5.3, "below_conduction_band_eV": 0.16}], "formation_energy_with_fermi_level_at_valence_band_top_eV": {"+2": 3.78, "+1": 4.93, "0": 6.36, "-1": 9.97, "-2": 15.27, "-3": 21.2}, "formation_energy_with_fermi_level_in_mid_gap_eV": 6.36, "growth_for_these_energies": {"chemical_potentials_from_elements_at_0_K_eV": {"Fe": 0.0, "Dy": 0.0}}, "unpaired_electrons_outside_4f_shells": {"+2": 3, "+1": 4, "0": 5, "-1": 4, "-2": 3}, "capture_of_a_carrier": {"charge_before": -1, "captures": "hole", "zero_phonon_line_eV": 3.61, "relaxation_energy_eV": 1.14, "mean_phonon_energy_meV": 50, "huang_rhys_factor": 22.7, "classical_barrier_to_nonradiative_capture_eV": 1.33, "emission_peak_if_radiative_eV": 2.46, "emission_width_at_300_K_eV": 0.65}}, "bader_charges": {"method": "Bader's partition of r²SCAN's density in our DFT code, on VASP's structures and spins, in units of e. They are usually much smaller than formal charges. For these runs in our DFT code, VASP's structures were stretched evenly by 0.67% in length, to its own lattice for this crystal.", "by_the_cell's_charge": {"+2": {"guest": 1.97, "atom_that_it_replaces": 2.17, "nearest_neighbours": [{"element": "O", "count": 6, "mean_charge": -1.21, "in_the_perfect_crystal": -1.44}]}, "+1": {"atom_that_it_replaces": 2.17, "nearest_neighbours": [{"element": "O", "count": 6, "mean_charge": -1.3, "in_the_perfect_crystal": -1.44}]}, "0": {"guest": 1.85, "atom_that_it_replaces": 2.17, "nearest_neighbours": [{"element": "O", "count": 6, "mean_charge": -1.39, "in_the_perfect_crystal": -1.44}]}, "−1": {"guest": 1.4, "atom_that_it_replaces": 2.17, "nearest_neighbours": [{"element": "O", "count": 6, "mean_charge": -1.42, "in_the_perfect_crystal": -1.44}]}, "−2": {"guest": 0.81, "atom_that_it_replaces": 2.17, "nearest_neighbours": [{"element": "O", "count": 3, "mean_charge": -1.42, "in_the_perfect_crystal": -1.44}]}}}, "second_code": {"method": "Our DFT code repeated the stable states in r²SCAN as single points on VASP's structures and spins, with its own PAW files and its own energies of the elements. It then searched each for a lower electronic state, with the spin free and the atoms held. The structures, the band edges, any change in a larger supercell and any hydrogen-like estimate are taken from the first calculation, so those aren't checked. For these runs in our DFT code, VASP's structures were stretched evenly by 0.67% in length, to its own lattice for this crystal.", "levels_above_valence_band": {"(+2/+1)": {"VASP_eV": 1.15, "dft_eV": 1.23, "difference_as_percent_of_the_gap": 1.6}, "(+1/0)": {"VASP_eV": 1.44, "dft_eV": 1.52, "difference_as_percent_of_the_gap": 1.5}, "(0/−1)": {"VASP_eV": 3.61, "dft_eV": 3.65, "difference_as_percent_of_the_gap": 0.8}, "(−1/−2)": {"VASP_eV": 5.3, "dft_eV": 5.24, "difference_as_percent_of_the_gap": -1.0}}, "formation_energy_from_the_elements_in_mid_gap": {"VASP_eV": 6.67, "dft_eV": 6.36, "difference_as_percent": -4.5}, "search_by_charge": {"+2": "It found no state more than 0.05 eV lower.", "+1": "It found no state more than 0.05 eV lower.", "0": "It found no state more than 0.05 eV lower.", "−1": "It found no state more than 0.05 eV lower.", "−2": "It found no state more than 0.05 eV lower."}}}, "HSE06": {"method": {"name": "HSE06 supercell at one k-point, with the atoms relaxed from where r²SCAN left them after a search in PBEsol, and also from where the other hybrid did, and corrected for its size, with r²SCAN's changes of energy in a larger supercell of 160 atoms", "program": "Our DFT code, after the semilocal runs in VASP 6.6.1, with our own scripts for the search, the relaxations and the size correction", "known_error": "As it's run here, against 45 measured levels of 3d metals on a site (19 in Si or Ge), this method was 0.18 eV off on average, or 16% of the gap (101% at worst), where guessing mid-gap is 24% off. Any that it didn't find in the gap (7) count as at its edge. That missed our pass mark, since it often mistook the change from one guest to another. As it's run here, 30 levels of 3d metals were 0.18 eV from measured ones on average, or 21% of their mean depth. Any that it didn't find in the gap (5) count as at its edge. The tests of the method as it's run here weren't blind: the calculation, and our rules for which values count, were refined after results on those cases had been seen, though nothing was fitted to them."}, "values": {"host_band_gap_eV": 5.46, "stable_charges": [2, 1, 0, -1], "further_charges_may_be_stable": true, "transition_levels": [{"charges": "+2/+1", "above_valence_band_eV": 0.65, "below_conduction_band_eV": 4.81}, {"charges": "+1/0", "above_valence_band_eV": 0.94, "below_conduction_band_eV": 4.52}, {"charges": "0/-1", "above_valence_band_eV": 3.43, "below_conduction_band_eV": 2.03}], "capture_of_a_carrier": {"charge_before": -1, "captures": "hole", "zero_phonon_line_eV": 3.43, "relaxation_energy_eV": 1.18, "mean_phonon_energy_meV": 56, "huang_rhys_factor": 21.0, "classical_barrier_to_nonradiative_capture_eV": 1.07, "emission_peak_if_radiative_eV": 2.25, "emission_width_at_300_K_eV": 0.68}}}, "DD-RSH-CAM": {"method": {"name": "DD-RSH-CAM supercell at one k-point, with the atoms relaxed from where r²SCAN left them after a search in PBEsol, and also from where the other hybrid did, and corrected for its size, with r²SCAN's changes of energy in a larger supercell of 160 atoms", "program": "Our DFT code, after the semilocal runs in VASP 6.6.1, with our own scripts for the search, the relaxations and the size correction", "known_error": "As it's run here, against 42 measured levels of 3d metals on a site (19 in Si or Ge), this method was 0.23 eV off on average, or 19% of the gap (89% at worst), where guessing mid-gap is 24% off. Any that it didn't find in the gap (7) count as at its edge. That missed our pass mark, since it often mistook the change from one guest to another. It gave no value for 3 more. As it's run here, 27 levels of 3d metals were 0.44 eV from measured ones on average, or 51% of their mean depth. We count that as a miss. Any that it didn't find in the gap (7) count as at its edge. It gave no value for 3 more, which may be the harder ones. The tests of the method as it's run here weren't blind: the calculation, and our rules for which values count, were refined after results on those cases had been seen, though nothing was fitted to them."}, "values": {"host_band_gap_eV": 6.73, "stable_charges": null, "transition_levels": [{"charges": "+1/0", "above_valence_band_eV": 1.55, "below_conduction_band_eV": 5.18}, {"charges": "0/-1", "above_valence_band_eV": 4.8, "below_conduction_band_eV": 1.93}], "capture_of_a_carrier": {"charge_before": -1, "captures": "hole", "zero_phonon_line_eV": 4.8, "relaxation_energy_eV": 1.33, "mean_phonon_energy_meV": 59, "huang_rhys_factor": 22.6, "classical_barrier_to_nonradiative_capture_eV": 2.27, "emission_peak_if_radiative_eV": 3.47, "emission_width_at_300_K_eV": 0.73}}}}, "formation_energy_from_the_elements_in_mid_gap": {"about": "The guest comes from its element at 0 K, and any atom that it replaces returns to its own, so no compound limits their chemical potentials. The Fermi level is in the middle of HSE06's gap, and each method has its own lowest charge there. The elements have r²SCAN's structures and magnetic orders in each method, but for weak moments and moves worth under 0.05 eV, and any change that r²SCAN found in a larger supercell is added in each. Unless it's noted otherwise, the r²SCAN and rev-vdW-DF2 values are VASP's, shifted by our DFT code's difference from it on single points in r²SCAN. The HSE06 value comes from the same code and supercells as its levels, with no dispersion forces. The rev-vdW-DF2 value comes from single points in VASP on r²SCAN's structures and spins, at each charge within 0.5 eV of the lowest in r²SCAN. HSE06's and rev-vdW-DF2's formation energies haven't been checked against measurements. The shift of VASP's values is 0.30 eV downwards. The 4f electrons of Dy are held in the core, in the metal too, which may move all these values alike by some tenths of an eV.", "r²SCAN": {"program": "VASP, shifted towards our DFT code", "charge": 0, "energy_eV": 6.36}, "HSE06": {"no_value": "It isn't settled in this method."}, "rev-vdW-DF2": {"program": "VASP, shifted towards our DFT code", "charge": 0, "energy_eV": 6.65}, "agreement": {"on_the_sign": "they agree", "spread_eV": 0.29, "spread_as_percent_of_the_mean_size": 4}}, "explaining_quantities": {"about": "These are for the first supercell, and the charges that came out stable, except those whose energy is only an estimate. Each functional relaxes from the last one's structure, and stops once it's predicted to gain under 8 meV more (16 in r²SCAN, after its first step), so distances may be a few hundredths of an Å off its own minimum, or still the last one's. One k-point can split bonds that should be equal, by as much as 6% for a soft centre in a narrow gap, and so a splitting of that size doesn't show a real distortion. A guest's move off its site may be false too. Orbitals are Kohn–Sham ones at the supercell's one k-point, which misses the band edges, and count from that functional's own valence-band top with no correction for the cell's charge, so they aren't transition levels. The nearest atoms needn't all be bonded.", "host_band_edges_on_r²SCAN's_structure_with_the_mean_potentials_aligned": {"r²SCAN": {"valence_band_top_eV": 0.0, "conduction_band_bottom_eV": 4.52}, "HSE06": {"valence_band_top_eV": -0.75, "conduction_band_bottom_eV": 4.7}}, "host_static_permittivity_in_r²SCAN_principal_values": [12.7, 12.7, 12.7], "r²SCAN": {"moments_and_shares": "within VASP's atomic spheres", "nearest_atoms_of_the_replaced_atom_Å": {"O": [2.28, 2.28, 2.28, 2.28, 2.28, 2.28]}, "by_charge": {"+2": {"no_atom_moved_in_this_functional": true, "nearest_atoms_Å": {"O": [1.93, 1.93, 1.95, 1.95, 1.95, 1.96]}, "guest_off_its_site_Å": 0.0, "largest_move_of_a_host_atom_Å": 0.38, "the_cell's_moment_μB": 3, "moment_on_the_guest_μB": 2.85, "highest_filled_orbital": {"eV": -0.09, "percent_on_the_guest": 0}, "lowest_empty_orbital": {"eV": 1.16, "percent_on_the_guest": 40}}, "+1": {"no_atom_moved_in_this_functional": true, "nearest_atoms_Å": {"O": [1.93, 1.94, 1.94, 1.94, 2.27, 2.28]}, "guest_off_its_site_Å": 0.0, "largest_move_of_a_host_atom_Å": 0.37, "the_cell's_moment_μB": 4, "moment_on_the_guest_μB": 3.49, "highest_filled_orbital": {"eV": 0.27, "percent_on_the_guest": 22}, "lowest_empty_orbital": {"eV": 1.3, "percent_on_the_guest": 41}}, "0": {"no_atom_moved_in_this_functional": true, "nearest_atoms_Å": {"O": [2.14, 2.14, 2.14, 2.14, 2.14, 2.14]}, "guest_off_its_site_Å": 0.0, "largest_move_of_a_host_atom_Å": 0.16, "the_cell's_moment_μB": 5, "moment_on_the_guest_μB": 4.14, "highest_filled_orbital": {"eV": 0.39, "percent_on_the_guest": 24}, "lowest_empty_orbital": {"eV": 2.45, "percent_on_the_guest": 90}}, "-1": {"no_atom_moved_in_this_functional": true, "nearest_atoms_Å": {"O": [2.09, 2.09, 2.11, 2.44, 2.5, 2.52]}, "guest_off_its_site_Å": 0.28, "largest_move_of_a_host_atom_Å": 0.09, "the_cell's_moment_μB": 4, "moment_on_the_guest_μB": 3.66, "highest_filled_orbital": {"eV": 2.92, "percent_on_the_guest": 91}, "lowest_empty_orbital": {"eV": 4.29, "percent_on_the_guest": 90}}, "-2": {"nearest_atoms_Å": {"O": [1.95, 2.03, 2.04, 3.13, 3.15], "Dy": [3.14]}, "guest_off_its_site_Å": 1.01, "largest_move_of_a_host_atom_Å": 0.32, "the_cell's_moment_μB": 3, "moment_on_the_guest_μB": 3.14, "highest_filled_orbital": {"eV": 3.78, "percent_on_the_guest": 90}, "lowest_empty_orbital": {"eV": 4.94, "percent_on_the_guest": 4}}}}, "HSE06": {"moments_and_shares": "Hirshfeld's and Voronoi's, in our DFT code", "nearest_atoms_of_the_replaced_atom_Å": {"O": [2.28, 2.28, 2.28, 2.28, 2.28, 2.28]}, "by_charge": {"+3": {"is_settled": false, "nearest_atoms_Å": {"O": [1.92, 1.92, 1.92, 1.92]}, "guest_off_its_site_Å": 0.0, "largest_move_of_a_host_atom_Å": 0.4, "the_cell's_moment_μB": 4, "moment_on_the_guest_μB": 3.1, "highest_filled_orbital": {"eV": -0.01, "percent_on_the_guest": 0}, "lowest_empty_orbital": {"eV": 1.19, "percent_on_the_guest": 0}}, "+2": {"nearest_atoms_Å": {"O": [1.92, 1.92, 1.92, 1.92]}, "guest_off_its_site_Å": 0.0, "largest_move_of_a_host_atom_Å": 0.4, "the_cell's_moment_μB": 3, "moment_on_the_guest_μB": 3.1, "highest_filled_orbital": {"eV": -0.1, "percent_on_the_guest": 0}, "lowest_empty_orbital": {"eV": 2.12, "percent_on_the_guest": 31}}, "+1": {"nearest_atoms_Å": {"O": [1.92, 1.92, 2.2, 2.2]}, "guest_off_its_site_Å": 0.0, "largest_move_of_a_host_atom_Å": 0.39, "the_cell's_moment_μB": 4, "moment_on_the_guest_μB": 3.63, "highest_filled_orbital": {"eV": 0.23, "percent_on_the_guest": 12}, "lowest_empty_orbital": {"eV": 2.32, "percent_on_the_guest": 33}}, "0": {"nearest_atoms_Å": {"O": [2.11, 2.11, 2.11, 2.11, 2.11, 2.11]}, "guest_off_its_site_Å": 0.0, "largest_move_of_a_host_atom_Å": 0.19, "the_cell's_moment_μB": 5, "moment_on_the_guest_μB": 4.26, "highest_filled_orbital": {"eV": 0.27, "percent_on_the_guest": 13}, "lowest_empty_orbital": {"eV": 4.34, "percent_on_the_guest": 86}}, "-1": {"nearest_atoms_Å": {"O": [2.23, 2.23, 2.23, 2.25, 2.26, 2.28]}, "guest_off_its_site_Å": 0.02, "largest_move_of_a_host_atom_Å": 0.06, "the_cell's_moment_μB": 4, "moment_on_the_guest_μB": 3.69, "highest_filled_orbital": {"eV": 2.46, "percent_on_the_guest": 88}, "lowest_empty_orbital": {"eV": 5.84, "percent_on_the_guest": 2}}}}, "DD-RSH-CAM": {"moments_and_shares": "Hirshfeld's and Voronoi's, in our DFT code", "nearest_atoms_of_the_replaced_atom_Å": {"O": [2.28, 2.28, 2.28, 2.28, 2.28, 2.28]}, "by_charge": {"+3": {"is_settled": false, "nearest_atoms_Å": {"O": [1.9, 1.9, 1.92, 2.03, 2.15, 2.35]}, "guest_off_its_site_Å": 0.46, "largest_move_of_a_host_atom_Å": 1.01, "the_cell's_moment_μB": 4, "moment_on_the_guest_μB": 4.37, "highest_filled_orbital": {"eV": -0.12, "percent_on_the_guest": 0}, "lowest_empty_orbital": {"eV": 3.91, "percent_on_the_guest": 0}}, "+1": {"is_settled": false, "nearest_atoms_Å": {"O": [1.97, 2.05, 2.08, 2.09, 2.13, 2.14]}, "guest_off_its_site_Å": 0.16, "largest_move_of_a_host_atom_Å": 0.39, "the_cell's_moment_μB": 6, "moment_on_the_guest_μB": 4.44, "highest_filled_orbital": {"eV": 0.01, "percent_on_the_guest": 0}, "lowest_empty_orbital": {"eV": 3.75, "percent_on_the_guest": 2}}, "0": {"is_settled": false, "nearest_atoms_Å": {"O": [2.1, 2.1, 2.1, 2.1, 2.1, 2.1]}, "guest_off_its_site_Å": 0.0, "largest_move_of_a_host_atom_Å": 0.2, "the_cell's_moment_μB": 5, "moment_on_the_guest_μB": 4.46, "highest_filled_orbital": {"eV": 0.06, "percent_on_the_guest": 4}, "lowest_empty_orbital": {"eV": 6.99, "percent_on_the_guest": 13}}, "-1": {"is_settled": false, "nearest_atoms_Å": {"O": [2.21, 2.21, 2.22, 2.26, 2.26, 2.28]}, "guest_off_its_site_Å": 0.03, "largest_move_of_a_host_atom_Å": 0.07, "the_cell's_moment_μB": 4, "moment_on_the_guest_μB": 3.77, "highest_filled_orbital": {"eV": 2.07, "percent_on_the_guest": 86}, "lowest_empty_orbital": {"eV": 7.14, "percent_on_the_guest": 2}}}}}, "structure": {"host": {"relaxed_in": "r²SCAN", "relaxed_by": "VASP 6.6.1", "cell": {"a": 10.599}, "sites": [["Dy", "8a", 0, 0, 0], ["Dy", "24d", 0.2823, 0, 0.25], ["O", "48e", 0.0986, 0.1412, 0.6295]], "starting_structure": "a calculated one from the Materials Project"}, "defect_in_r²SCAN": {"supercell_vectors_Å": [[0.0, 0.0, -10.599], [0.0, 10.599, 0.0], [10.599, 0.0, 0.0]], "the_16_nearest_atoms_from_the_guest_by_charge_Å": {"+2": [["O", -0.77, 1.27, 1.23], ["O", 0.77, -1.27, -1.23], ["O", -1.24, 0.78, -1.29], ["O", 1.24, -0.78, 1.28], ["O", 1.29, 1.24, -0.79], ["O", -1.29, -1.24, 0.79], ["Dy", -2.62, 2.25, 0.03], ["Dy", -0.03, 2.62, -2.25], ["Dy", 2.62, -2.25, -0.03], ["Dy", 0.03, -2.62, 2.25], ["Dy", 2.25, 0.03, -2.62], ["Dy", -2.25, -0.03, 2.62], ["Dy", 2.65, 2.98, 0.06], ["Dy", -2.65, -2.98, -0.06], ["Dy", 0.06, 2.65, 2.98], ["Dy", 2.98, 0.06, 2.65]], "+1": [["O", 1.29, 1.2, -0.79], ["O", -1.29, -1.21, 0.79], ["O", -1.24, 0.79, -1.27], ["O", 1.24, -0.79, 1.27], ["O", -1.0, 1.49, 1.39], ["O", 1.0, -1.5, -1.39], ["Dy", -0.03, 2.6, -2.24], ["Dy", 0.03, -2.6, 2.24], ["Dy", -2.25, 0.03, 2.63], ["Dy", 2.25, -0.04, -2.63], ["Dy", -2.63, 2.27, 0.06], ["Dy", 2.63, -2.28, -0.06], ["Dy", 2.98, 0.05, 2.64], ["Dy", -2.98, -0.05, -2.64], ["Dy", 2.64, 2.98, 0.06], ["Dy", -2.64, -2.98, -0.06]], "0": [["O", -0.93, 1.41, 1.32], ["O", -1.32, 0.92, -1.41], ["O", -1.41, -1.32, 0.92], ["O", 1.41, 1.32, -0.93], ["O", 1.32, -0.93, 1.41], ["O", 0.93, -1.41, -1.32], ["Dy", -2.25, -0.02, 2.6], ["Dy", -2.6, 2.25, 0.02], ["Dy", -0.02, 2.6, -2.25], ["Dy", 2.25, 0.02, -2.6], ["Dy", 2.6, -2.25, -0.02], ["Dy", 0.02, -2.6, 2.25], ["Dy", 2.97, 0.02, 2.63], ["Dy", 2.63, 2.97, 0.02], ["Dy", 0.02, 2.63, 2.98], ["Dy", -2.97, -0.02, -2.63]], "-1": [["O", -1.16, 1.27, 1.18], ["O", 1.28, 1.19, -1.15], ["O", 1.17, -1.16, 1.31], ["O", 0.9, -1.67, -1.54], ["O", -1.58, 0.94, -1.69], ["O", -1.72, -1.58, 0.95], ["Dy", 2.44, -2.44, -0.16], ["Dy", 2.09, -0.17, -2.75], ["Dy", -0.19, 2.46, -2.43], ["Dy", -2.78, 2.1, -0.16], ["Dy", -2.46, -0.18, 2.47], ["Dy", -0.19, -2.77, 2.12], ["Dy", 2.45, 2.81, -0.14], ["Dy", 2.79, -0.15, 2.47], ["Dy", -0.16, 2.46, 2.82], ["O", 3.65, 1.21, 0.89]], "-2": [["O", 0.76, -1.55, 0.9], ["O", 0.86, 0.84, -1.63], ["O", -1.64, 0.98, 0.72], ["O", -2.29, -2.04, 0.62], ["Dy", 2.39, -0.45, 1.99], ["O", 0.64, -2.23, -2.12], ["Dy", -0.52, 2.05, 2.33], ["Dy", 2.02, 2.43, -0.55], ["O", -2.11, 0.71, -2.32], ["O", 0.81, 0.49, 3.3], ["O", 3.32, 0.87, 0.41], ["O", 0.44, 3.36, 0.77], ["Dy", 2.04, -2.83, -0.62], ["Dy", -2.89, -0.53, 2.01], ["Dy", -0.64, -3.13, 1.66], ["Dy", -0.6, 2.11, -2.91]]}}}, "notes": {"on all the methods": ["Charges from +3 to −3 were calculated, in a supercell of 80 atoms whose images lie 10.6 Å apart. There, at one mean-value k-point, away from Γ, VASP relaxed 167 defect structures with PBEsol, and then, with r²SCAN, the best at each charge that the defect held. A relaxation stops, often at its first step in the second functional, once it is predicted to gain under 4 meV more in the first or 8 meV in the second (16 after its first step), and that gain is counted. One that runs out of steps may have up to 50 meV left. The size correction (after Kumagai and Oba) uses a static permittivity of 12.7. Of the structures in PBEsol, 48 began from random distortions on the reported site, at charges of +2, +1, 0, −1, −2 and −3. Where PBEsol left other forms near the best there, the lowest few were relaxed in r²SCAN too. Last, nine in PBEsol began from the best structure of a nearby charge. That stage, with its finds carried to nearby charges, lowered the first supercell's own state by 0.06 eV at −1. Since the first supercell's size can decide between close structures, one more of them, at a charge of −1, was relaxed in r²SCAN in a larger one too. No clearly lower state came of that. Each of two sites of Dy had its own search through the charges. The numbers here are for the site Dy1, on which the defect costs least in r²SCAN, to within 0.05 eV, at a charge of 0.", "The levels on the other site are only for information, and are from r²SCAN's energies in the first supercell, counted from HSE06's valence-band top. On Dy2 it costs 0.07 eV more in mid-gap, and has (+3/+2) at 0.32 eV; (+2/+1) at 1.16 eV; (+1/0) at 1.19 eV; (0/−1) at 3.49 eV; (−1/−2) at 4.91 eV.", "Only the nearest neighbours are listed, so longer bonds may be left out.", "An element's sites are numbered in the order in which the structure lists them.", "Every value leaves out spin–orbit coupling, which in r²SCAN narrows the host's gap by 0.02 eV (0%).", "The host was relaxed with its symmetry kept. On a coarser k-mesh that both codes took, VASP's gap with the supercell's PAW files differs from our DFT code's in HSE06 by +0.041 eV (+0.7%), and in DD-RSH-CAM by +0.044 eV (+0.7%). The conduction-band bottom is set by our DFT code's gap, so depths below it from VASP's cells would change by as much against VASP's own.", "DD-RSH-CAM's share of exact exchange comes from the electronic permittivity in r²SCAN, and wasn't made self-consistent. Fitted to the screening in the random-phase approximation on r²SCAN's bands, its inverse range is 1.41 Å⁻¹.", "The search can still miss a lower structure. In 91 settled defects of a random sample, twelve further random starting structures at each charge that they held lowered the least energy at some Fermi level by over 0.1 eV in 11, in r²SCAN's first supercell. The median of those falls was 0.4 eV (17% of the gap), and the largest 1.9 eV. Counting unstable charges too, 27 of 424 states fell by over 0.1 eV. This record's values include no such further random structures.", "Our DFT code ran the hybrids, and any G₀W₀, on VASP's lattice, where its own r²SCAN has this crystal under a pressure of 3.3 GPa. ", "At a charge of −1, the stage with random starts replaced the search's earlier state, for a gain of under 0.5 eV. That earlier state may not have gone on to any larger supercell or hybrid, where it could be the lower. ", "To scale any error here, 0.1 eV is 1.8% of this crystal's gap in HSE06. The tests and other runs of ours that the methods' notes cite mostly used earlier builds of the programs."], "on r²SCAN": ["Aligned by the mean electrostatic potential, HSE06's valence-band top lies 0.75 eV below r²SCAN's, and its conduction-band bottom 0.18 eV above r²SCAN's, whose gap is 4.52 eV with the supercell's settings. The 4f electrons of Dy are held in the core, so any band edge, level or trapping that they would bring is left out. Unless it is said below, a deep level stays put while those edges move, so its depth changes by that edge's shift.", "With r²SCAN, VASP also relaxed the states that are stable or nearly so in a larger supercell, of 160 atoms whose images lie 15.0 Å apart, and corrected them likewise. That changed their energies by −0.03 eV at +2, −0.02 eV at +1, 0.00 eV at 0, +0.01 eV at −1 and 0.00 eV at −2. The results include those changes, while the structures and the relaxation that follows a capture are the first cell's. Any other charge takes the change of the nearest one that was repeated. Counting from the valence-band top, the first cell alone gave (+2/+1) at 1.13 eV; (+1/0) at 1.42 eV; (0/−1) at 3.59 eV; (−1/−2) at 5.31 eV.", "At a charge of −1, with four unpaired electrons and 93% of the atoms' spin on one Fe, it has 6 O at 2.09 to 2.52 Å, where Dy had 6 O at 2.28 Å, and lies 0.3 Å off the site. At a charge of −2, with three unpaired electrons and 90% of the atoms' spin on one Fe, it has 3 O at 1.95 to 2.04 Å, where Dy had 6 O at 2.28 Å (of which 3 O are now 3.13 to 3.22 Å away), and lies 1.0 Å off the site. At a charge of 0, with five unpaired electrons and 85% of the atoms' spin on one Fe, it has 6 O at 2.14 Å, where Dy had 6 O at 2.28 Å. At a charge of +1, with four unpaired electrons and 88% of the atoms' spin on one Fe, it has 6 O at 1.93 to 2.28 Å, where Dy had 6 O at 2.28 Å. At a charge of +2, with three unpaired electrons and 94% of the atoms' spin on one Fe, it has 6 O at 1.93 to 1.96 Å, where Dy had 6 O at 2.28 Å.", "At a charge of −1 the defect can capture a hole from the valence-band top, which frees 3.61 eV. The atoms then move, by 3.0 amu^½ Å in mass-weighted distance, and give 1.14 eV to phonons, so the emission peaks at 2.46 eV. Of that relaxation, 0.32 eV is the correction for the cell's size, mostly for the ions' polarisation beyond it. The motion and its forces are only those within the cell. By the forces that set off that motion, the phonons' mean energy is 50 meV, and so the Huang–Rhys factor is 23. That makes the band 0.56 eV wide at half its height in the cold, and 0.65 eV at 300 K. The two states' parabolas cross 1.3 eV up, which is the classical barrier to capture without light. Any error in HSE06's gap passes into these energies. Stiff modes rule the phonons' mean energy, so the Huang–Rhys factor is a lower bound. This isn't the light of a transition within Fe's own d or f shells, which wasn't calculated. The hole is taken from its band's edge, though by this method it first traps itself in this crystal, by 0.48 eV, which would lower the zero-phonon line by as much. In our tests of an earlier version of this method in GaN, emission peaks were 0.15 to 0.9 eV too low, or 4 to 26% of its gap.", "Where Fe has a partly filled d or f shell, its levels are less sure, since r²SCAN misplaces such a shell. That near the conduction-band bottom, and at so high a charge, (−1/−2) may not lie in the gap at all, given the error of the correction for the cell's size.", "No formation energy is given at a charge of +3, where the spin that lay lowest in PBEsol had some of its charge in a band, so that the one that was kept may be an excited state.", "At a charge of −3, where it isn't stable, the last carriers may be the band's own, which only so small a cell holds near the defect. The level (−1/−2) lies inside r²SCAN's own conduction band, and would leave the gap if it moved with that edge to HSE06's. HSE06 often makes so wide a gap too narrow, by a few tenths of an eV or, in the widest, by over 2 eV, so levels may lie further from one edge or both than is given, and one just inside the true gap may be missed. The edges' error also passes into the formation energies of charged states, and of those with a shallow or localised carrier.", "The formation energies count from the elements at 0 K, and not from a real growth, since a compound that limits that is held out so that predictions can be checked on it. So they don't tell how readily the defect forms, and may be below zero."], "on HSE06": ["Our DFT code then relaxed the perfect cell and 13 of the defect's structures in HSE06, on the same lattice. The perfect cell's atoms hardly moved. The valence-band top and the gap of 5.46 eV are HSE06's by our DFT code for the crystal's own cell, whose atoms were relaxed likewise, but on a k-mesh and with its symmetry kept. That widened the gap by 0.01 eV. The 4f electrons of Dy are held in the core, so any band edge, level or trapping that they would bring is left out.", "At a charge of +3 the last holes include some on the host's atoms, up to 6.9 Å from the guest. Their level of 0.05 eV is hardly deeper, if at all, than that of a hole in the perfect crystal, which we estimate at 0.19 eV. So that charge isn't counted. Whether a charge more positive than +2 is stable isn't known.", "At each structure's end our DFT code searched for a lower electronic state, with the net spin free. The atoms were held in that search, so it can miss a state that is lower only once they have moved. For the states that count it found none more than 0.03 eV lower.", "At a charge of +3 the defect was also relaxed from the structure and spin that it has in DD-RSH-CAM, which gave no clearly lower state that it holds tightly. At a charge of +2 the defect was also relaxed from the structure and spin that it has in DD-RSH-CAM, which gave no clearly lower state that it holds tightly. At a charge of +1 the defect was also relaxed from the structure and spin that it has in DD-RSH-CAM, which gave no clearly lower state that it holds tightly. At a charge of −3 the defect was also relaxed from the structure and spin that it has in DD-RSH-CAM, which gave the state that counts, whose gain on relaxing is from there.", "With r²SCAN, VASP also relaxed the states that are stable or nearly so in a larger supercell, of 160 atoms whose images lie 15.0 Å apart, and corrected them likewise. That changed their energies by −0.03 eV at +2, −0.02 eV at +1, 0.00 eV at 0, +0.01 eV at −1 and 0.00 eV at −2. HSE06 wasn't run in that cell, and its energies at those charges are given the same changes. Any other charge takes the change of the nearest one that was repeated.", "As the Fermi level rises through the gap, the defect's charge seems to go from +3 to +2, then +1, then 0, then −1. (+3/+2) isn't settled, and came out 0.05 eV above the valence-band top and 5.41 eV below the conduction-band bottom. (+2/+1) lies 0.65 eV above the valence-band top and 4.81 eV below the conduction-band bottom. (+1/0) lies 0.94 eV above the valence-band top and 4.52 eV below the conduction-band bottom. (0/−1) lies 3.43 eV above the valence-band top and 2.03 eV below the conduction-band bottom.", "Counting from the valence-band top, the study from r²SCAN's energies, in HSE06's gap of 5.45 eV on r²SCAN's structure, has (+2/+1) at 1.15 eV; (+1/0) at 1.44 eV; (0/−1) at 3.61 eV; (−1/−2) at 5.30 eV.", "At a charge of −1, with four unpaired electrons and 92% of the atoms' spin on one Fe, it has 6 O at 2.23 to 2.28 Å, where Dy had 6 O at 2.28 Å. At a charge of 0, with five unpaired electrons and 85% of the atoms' spin on one Fe, it has 6 O at 2.11 Å, where Dy had 6 O at 2.28 Å. At a charge of +2, with three unpaired electrons and 94% of the atoms' spin on one Fe, it has 6 O at 1.92 Å, where Dy had 6 O at 2.28 Å. At a charge of +3, with four unpaired electrons and 72% of the atoms' spin on one Fe, it has 6 O at 1.92 Å, where Dy had 6 O at 2.28 Å.", "The defect's own relaxation in HSE06 gained 0.27 eV at +3, 0.04 eV at +2, 0.05 eV at +1, 0.05 eV at 0, 0.08 eV at −1, 0.03 eV at −2 and 0.01 eV at −3.", "At a charge of −1 the defect can capture a hole from the valence-band top, which frees 3.43 eV. The atoms then move, by 1.8 amu^½ Å in mass-weighted distance, and give 1.18 eV to phonons, so the emission peaks at 2.25 eV. Of that relaxation, 0.33 eV is the correction for the cell's size, mostly for the ions' polarisation beyond it. The motion and its forces are only those within the cell. By the forces that set off that motion, the phonons' mean energy is 56 meV, and so the Huang–Rhys factor is 21. That makes the band 0.61 eV wide at half its height in the cold, and 0.68 eV at 300 K. The two states' parabolas cross 1.1 eV up, which is the classical barrier to capture without light. Any error in HSE06's gap passes into these energies. Stiff modes rule the phonons' mean energy, so the Huang–Rhys factor is a lower bound. This isn't the light of a transition within Fe's own d or f shells, which wasn't calculated. This hybrid's light, as it's calculated here, wasn't checked against measurement.", "Where Fe has a partly filled d or f shell, its levels are less sure, since its starting structures and spins come from semilocal functionals, and a hybrid too can misplace such a shell. That near the valence-band top, and at so high a charge, (+3/+2) may not lie in the gap at all, given the error of the correction for the cell's size.", "HSE06 often makes so wide a gap too narrow, by a few tenths of an eV or, in the widest, by over 2 eV, so levels may lie further from one edge or both than is given, and one just inside the true gap may be missed.", "The search can miss holes that are trapped on separate anions, and the hybrid was given a further start for them only where its notes say so, on one choice of atoms. So a state with several holes may lie lower than any here, by some tenths of an eV or more, which would move or add levels on the valence band's side."], "on DD-RSH-CAM": ["Our DFT code then relaxed the perfect cell and twelve of the defect's structures in DD-RSH-CAM, on the same lattice. The perfect cell's atoms hardly moved. The valence-band top and the gap of 6.73 eV are DD-RSH-CAM's by our DFT code for the crystal's own cell, whose atoms were relaxed likewise, but on a k-mesh and with its symmetry kept. That narrowed the gap by 0.01 eV. The 4f electrons of Dy are held in the core, so any band edge, level or trapping that they would bring is left out. DD-RSH-CAM's share of exact exchange falls from 100% at short range to 25% at long range, which is the inverse of the crystal's electronic permittivity, and is half way between at 0.3 Å.", "At a charge of +3, some of the holes are in a bond between the host's own O atoms. In DD-RSH-CAM the lowest such bond that we found in the perfect crystal, calculated likewise, has its own level (+2/0) 1.36 eV above the valence-band top. The defect's state in DD-RSH-CAM lies 0.08 eV higher than it would with such holes in such bonds far away (by that bond's energy in the first supercell), so they are taken as the host's, and that method counts no charge from +3 up. Whether a charge more positive than +1 is stable isn't known.", "At each structure's end our DFT code searched for a lower electronic state, with the net spin free. The atoms were held in that search, so it can miss a state that is lower only once they have moved. At a charge of +3 the state that counts is that search's, with four unpaired electrons, and lies 4.05 eV below the state with no net spin from which the search began, which is part of its gain on relaxing. At a charge of +2 the state that counts is that search's, with seven unpaired electrons, and lies 0.07 eV below the state with three unpaired electrons from which the search began, which is part of its gain on relaxing. At a charge of +1 the state that counts is that search's, with six unpaired electrons, and lies 0.09 eV below the state with four unpaired electrons from which the search began, which is part of its gain on relaxing.", "At a charge of +3 the defect was also relaxed from the structure and spin that it has in HSE06, which gave no clearly lower state that it holds tightly. At a charge of +2 the defect was also relaxed from the structure and spin that it has in HSE06, which gave no clearly lower state that it holds tightly. At a charge of +1 the defect was also relaxed from the structure and spin that it has in HSE06, which gave the state that counts, whose gain on relaxing is from there.", "With r²SCAN, VASP also relaxed the states that are stable or nearly so in a larger supercell, of 160 atoms whose images lie 15.0 Å apart, and corrected them likewise. That changed their energies by −0.03 eV at +2, −0.02 eV at +1, 0.00 eV at 0, +0.01 eV at −1 and 0.00 eV at −2. DD-RSH-CAM wasn't run in that cell, and its energies at those charges are given the same changes. Any other charge takes the change of the nearest one that was repeated.", "As the Fermi level rises through the gap, the defect's charge seems to go from +3 to +1, then 0, then −1. (+3/+1) isn't settled, and came out 1.32 eV above the valence-band top and 5.40 eV below the conduction-band bottom. It takes more than one electron at once, but there the charge +2 lies 0.00 eV higher, so near that a negative U isn't shown. (+1/0) lies 1.55 eV above the valence-band top and 5.18 eV below the conduction-band bottom. (0/−1) lies 4.80 eV above the valence-band top and 1.93 eV below the conduction-band bottom.", "Counting from the valence-band top, the study from r²SCAN's energies, in HSE06's gap of 5.5 eV, has (+2/+1) at 1.15 eV; (+1/0) at 1.44 eV; (0/−1) at 3.61 eV; (−1/−2) at 5.30 eV. That puts (+2/+1) 4.31 eV, (+1/0) 4.01 eV, (0/−1) 1.85 eV and (−1/−2) 0.15 eV below HSE06's conduction-band bottom.", "At a charge of −1, with four unpaired electrons and 94% of the atoms' spin on one Fe, it has 6 O at 2.21 to 2.28 Å, where Dy had 6 O at 2.28 Å. At a charge of 0, with five unpaired electrons and 89% of the atoms' spin on one Fe, it has 6 O at 2.10 Å, where Dy had 6 O at 2.28 Å. At a charge of +1, with six unpaired electrons and 74% of the atoms' spin on one Fe, it has 6 O at 1.97 to 2.14 Å, where Dy had 6 O at 2.28 Å. At a charge of +3, with four unpaired electrons and 74% of the atoms' spin on one Fe, it has 6 O at 1.90 to 2.35 Å, where Dy had 6 O at 2.28 Å, and lies 0.5 Å off the site, and one O atom has moved 1.0 Å towards the defect's site, and two O have formed a bond of 1.48 Å.", "The defect's own relaxation in DD-RSH-CAM gained 7.10 eV at +3, 0.98 eV at +2, 0.63 eV at +1, 0.08 eV at 0, 0.12 eV at −1, 0.10 eV at −2 and 0.67 eV at −3.", "At a charge of −1 the defect can capture a hole from the valence-band top, which frees 4.80 eV. The atoms then move, by 1.8 amu^½ Å in mass-weighted distance, and give 1.33 eV to phonons, so the emission peaks at 3.47 eV. Of that relaxation, 0.34 eV is the correction for the cell's size, mostly for the ions' polarisation beyond it. The motion and its forces are only those within the cell. By the forces that set off that motion, the phonons' mean energy is 59 meV, and so the Huang–Rhys factor is 23. That makes the band 0.66 eV wide at half its height in the cold, and 0.73 eV at 300 K. The two states' parabolas cross 2.3 eV up, which is the classical barrier to capture without light. Any error in DD-RSH-CAM's gap passes into these energies. Stiff modes rule the phonons' mean energy, so the Huang–Rhys factor is a lower bound. This isn't the light of a transition within Fe's own d or f shells, which wasn't calculated. This hybrid's light, as it's calculated here, wasn't checked against measurement.", "Where Fe has a partly filled d or f shell, its levels are less sure, since its starting structures and spins come from semilocal functionals, and a hybrid too can misplace such a shell.", "In our tests on oxides of Zn, Cd or main-group metals, DD-RSH-CAM's gap was usually wider than the measured one, in nine of them by 0.7 eV on average. So this gap may be too wide, and levels may lie nearer one edge or both than is given.", "The search can miss holes that are trapped on separate anions, and the hybrid was given a further start for them only where its notes say so, on one choice of atoms. So a state with several holes may lie lower than any here, by some tenths of an eV or more, which would move or add levels on the valence band's side.", "No charge more positive than +3 was calculated, though it may reach one, so a level may be missing, and the formation energy too high."]}, "run_times": ["HSE06 single point, with a search for lower states, in our DFT code, 2 runs (80 atoms): 390 to 704 s each on 8 vCPUs (AMD EPYC, Intel Xeon).", "HSE06 relaxation, with a search for lower states, in our DFT code, 14 runs (80 atoms): 262 to 11,006 s each on 8 vCPUs (AMD EPYC, Intel Xeon).", "HSE06 band edges of the host in our DFT code (40 atoms): 62 s on 16 vCPUs (AMD EPYC).", "HSE06 relaxation of the host's own cell in our DFT code (40 atoms): 125 s on 8 vCPUs (AMD EPYC).", "HSE06 band edges of the host in our DFT code (40 atoms): 200 s on 8 vCPUs (Intel Xeon).", "DD-RSH-CAM single point, with a search for lower states, in our DFT code, 2 runs (80 atoms): 574 to 727 s each on 8 vCPUs (AMD EPYC, Intel Xeon).", "DD-RSH-CAM relaxation, with a search for lower states, in our DFT code, 13 runs (80 atoms): 232 to 22,479 s each on 8 vCPUs (AMD EPYC, Intel Xeon).", "DD-RSH-CAM band edges of the host in our DFT code (40 atoms): 78 s on 16 vCPUs (AMD EPYC).", "DD-RSH-CAM relaxation of the host's own cell in our DFT code (40 atoms): 244 s on 8 vCPUs (AMD EPYC).", "DD-RSH-CAM band edges of the host in our DFT code (40 atoms): 572 s on 8 vCPUs (Intel Xeon).", "HSE06 single point of a reference in our DFT code, 2 runs (1 to 2 atoms): 31 to 72 s each on 8 vCPUs (AMD EPYC).", "r²SCAN single point, with a search for lower states, in our DFT code, 6 runs (80 atoms): 59 to 174 s each on 8 vCPUs (AMD EPYC).", "r²SCAN single point of a reference in our DFT code, 2 runs (1 to 2 atoms): 4 to 8 s each on 8 vCPUs (AMD EPYC)."]}